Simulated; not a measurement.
{"formula": "Sr2FeF7", "space_group": "P2_1/c", "property": "phonon spectrum", "method": {"name": "harmonic phonons by finite displacements in r²SCAN+U", "program": "The DFT code for the forces and phonopy 4.13 for the interpolation, with our own scripts for the force constants and sums", "known_error": "In our tests of r²SCAN on magnetic insulators, mostly with a U, the highest optical frequency at Γ, without any longitudinal shift, was typically 1% from the measured one and at worst 35% (17 crystals), and the entropy, which lacks the spins' part, up to 22% too low (4)."}, "notes": ["The force constants are from frozen waves at 8 distinct wavevectors, on a superlattice that is at least 10 Å across.", "The LO–TO splitting is from Born charges and ε∞ found by perturbation theory with PBEsol+U, on the crystal as relaxed in PBEsol+U, with a U of 3.5 eV on Fe, so the longitudinal modes and the highest frequency are less sure than the rest.", "The optical frequencies at Γ are without the shift of the longitudinal modes.", "The sums over the modes are given whether or not the crystal survives to each temperature, and leave out anharmonicity, thermal expansion and the spins' part.", "An instability between the calculated wavevectors could be missed, as could a weak one to a uniform strain.", "The Debye temperature is that of a Debye spectrum with the same mean frequency, and can lie far from the usual one, which rests on the sound waves.", "The dispersion's lines are in the reciprocal axes of the conventional cell, and run from Γ up to the wave that doubles the primitive cell. A point with * is interpolated, which is least sure for the lowest branches, and can make a real mode imaginary. At ζ = 0 the longitudinal modes have their shift for that direction. Only the lowest and the highest modes are listed, and … stands for the rest.", "Wavevectors q are in the reciprocal axes of the conventional cell.", "The remaining notes are on the crystal's structure and ground state.", "In our tests on five chlorides and bromides, the gap in r²SCAN with a U was up to 1.5 eV too narrow. We have tested no fluoride, whose gap may be several eV too narrow.", "r²SCAN+U can choose the wrong magnetic order, or give one to a crystal that really has none."], "caution": "The crystal's structure or ground state is in some doubt; see the notes after the results.", "structure": {"cell": {"a": 5.387, "b": 12.084, "c": 8.142, "beta": 90.28}, "sites": [["Sr", "4e", 0.2369, 0.22, 0.4505], ["Sr", "4e", 0.2374, 0.5609, 0.3217], ["Fe", "4e", 0.2803, 0.6248, 0.7825], ["F", "4e", 0.0189, 0.7456, 0.3001], ["F", "4e", 0.0196, 0.6053, 0.594], ["F", "4e", 0.1945, 0.6316, 0.0155], ["F", "4e", 0.2113, 0.0358, 0.283], ["F", "4e", 0.3926, 0.074, 0.6275], ["F", "4e", 0.4833, 0.7337, 0.2927], ["F", "4e", 0.4872, 0.606, 0.5769]], "relaxed_in": "r²SCAN+U (U = 2.5 eV on Fe)", "starting_structure": "a guess, made by putting other elements into another crystal's structure, and relaxing or resizing it with learned potentials"}, "values": {"has_imaginary_modes": false, "highest_frequency_cm-1": 507, "optical_frequencies_at_gamma_cm-1": [69, 72, 84, 84, 84, 84, 92, 96, 103, 105, 106, 107, 113, 117, 118, 119, 121, 125, 125, 127, 129, 133, 136, 139, 143, 145, 148, 150, 151, 158, 160, 161, 162, 163, 168, 170, 173, 176, 176, 181, 187, 189, 192, 193, 193, 197, 200, 201, 205, 209, 213, 213, 213, 215, 216, 221, 230, 235, 235, 245, 252, 252, 256, 258, 258, 270, 277, 284, 287, 288, 291, 295, 297, 306, 306, 307, 309, 323, 332, 334, 334, 336, 339, 340, 342, 351, 354, 354, 357, 358, 363, 364, 366, 372, 374, 377, 381, 383, 383, 390, 390, 390, 398, 403, 405, 409, 413, 418, 426, 436, 439, 454, 474, 486, 487, 489, 490], "highest_longitudinal_frequency_at_gamma_cm-1": 507, "frequencies_at_zone_boundary_cm-1": {"q = (0, 1/2, 0)": [40, 40, 42, 42, 70, 70, 82, 82, 96, 96, 97, 97, 109, 109, 109, 109, 116, 116, 121, 121, 126, 126, 127, 127, 131, 131, 141, 141, 147, 147, 152, 152, 156, 156, 159, 159, 168, 168, 170, 170, 181, 181, 188, 188, 191, 191, 193, 193, 203, 203, 208, 208, 209, 209, 216, 216, 220, 220, 226, 226, 237, 237, 247, 247, 252, 252, 259, 259, 274, 274, 285, 285, 292, 292, 298, 298, 307, 307, 317, 317, 321, 321, 334, 334, 338, 338, 342, 342, 353, 353, 358, 358, 364, 364, 366, 366, 374, 374, 380, 380, 385, 385, 391, 391, 407, 407, 408, 408, 415, 415, 430, 430, 438, 438, 480, 480, 488, 488, 495, 495], "q = (1/2, 0, 0)": [48, 54, 59, 73, 80, 85, 86, 91, 91, 93, 96, 101, 102, 106, 106, 107, 111, 114, 115, 115, 116, 123, 127, 130, 136, 138, 144, 146, 146, 148, 156, 160, 164, 167, 169, 171, 174, 176, 177, 183, 183, 190, 191, 195, 195, 196, 197, 199, 202, 210, 214, 214, 216, 220, 222, 227, 231, 234, 235, 238, 243, 247, 248, 255, 262, 264, 266, 278, 288, 292, 295, 298, 299, 302, 306, 308, 310, 315, 316, 322, 323, 331, 332, 333, 336, 339, 342, 343, 346, 347, 350, 351, 356, 360, 363, 366, 368, 368, 372, 376, 377, 384, 385, 391, 393, 393, 402, 402, 408, 409, 417, 424, 426, 434, 448, 469, 484, 485, 488, 488], "q = (1/2, 0, 1/2)": [49, 49, 69, 69, 85, 85, 92, 92, 95, 95, 100, 100, 103, 103, 109, 109, 112, 112, 117, 117, 127, 127, 134, 134, 134, 134, 142, 142, 154, 154, 161, 161, 165, 165, 167, 167, 171, 171, 178, 178, 189, 189, 191, 191, 197, 197, 201, 201, 206, 206, 208, 208, 212, 212, 223, 223, 230, 230, 238, 238, 245, 245, 249, 249, 270, 270, 277, 277, 284, 284, 292, 292, 305, 305, 308, 308, 312, 312, 319, 319, 324, 324, 334, 334, 339, 339, 340, 340, 344, 344, 350, 350, 356, 356, 362, 362, 367, 367, 372, 372, 378, 378, 385, 385, 392, 392, 394, 394, 406, 406, 431, 431, 443, 443, 457, 457, 487, 487, 488, 488], "q = (1/2, 1/2, 1/2)": [49, 49, 68, 68, 81, 81, 90, 90, 97, 97, 103, 103, 106, 106, 107, 107, 118, 118, 118, 118, 123, 123, 130, 130, 138, 138, 141, 141, 158, 158, 158, 158, 165, 165, 167, 167, 173, 173, 178, 178, 186, 186, 188, 188, 197, 197, 200, 200, 207, 207, 208, 208, 213, 213, 223, 223, 232, 232, 236, 236, 242, 242, 253, 253, 267, 267, 282, 282, 288, 288, 290, 290, 306, 306, 309, 309, 314, 314, 319, 319, 325, 325, 327, 327, 337, 337, 338, 338, 351, 351, 352, 352, 357, 357, 365, 365, 365, 365, 371, 371, 380, 380, 381, 381, 390, 390, 395, 395, 411, 411, 423, 423, 443, 443, 460, 460, 488, 488, 489, 489], "q = (1/2, 1/2, 0)": [53, 53, 70, 70, 75, 75, 91, 91, 93, 93, 96, 96, 105, 105, 111, 111, 114, 114, 116, 116, 121, 121, 128, 128, 137, 137, 145, 145, 149, 149, 154, 154, 161, 161, 170, 170, 176, 176, 178, 178, 188, 188, 191, 191, 195, 195, 200, 200, 206, 206, 214, 214, 217, 217, 224, 224, 231, 231, 241, 241, 245, 245, 248, 248, 262, 262, 279, 279, 285, 285, 296, 296, 304, 304, 311, 311, 315, 315, 317, 317, 326, 326, 329, 329, 339, 339, 342, 342, 349, 349, 350, 350, 360, 360, 366, 366, 369, 369, 376, 376, 377, 377, 384, 384, 390, 390, 399, 399, 408, 408, 422, 422, 429, 429, 462, 462, 485, 485, 488, 488], "q = (0, 1/2, 1/2)": [56, 56, 67, 67, 70, 70, 73, 73, 82, 82, 102, 102, 107, 107, 115, 115, 115, 115, 124, 124, 125, 125, 133, 133, 134, 134, 139, 139, 142, 142, 152, 152, 156, 156, 159, 159, 169, 169, 176, 176, 178, 178, 178, 178, 192, 192, 200, 200, 202, 202, 206, 206, 212, 212, 212, 212, 219, 219, 221, 221, 234, 234, 240, 240, 256, 256, 265, 265, 280, 280, 283, 283, 294, 294, 302, 302, 304, 304, 311, 311, 322, 322, 327, 327, 340, 340, 345, 345, 351, 351, 356, 356, 366, 366, 368, 368, 374, 374, 377, 377, 386, 386, 387, 387, 393, 393, 400, 400, 413, 413, 418, 418, 462, 462, 478, 478, 493, 493, 505, 505], "q = (0, 0, 1/2)": [60, 60, 62, 62, 74, 74, 81, 81, 84, 84, 95, 95, 100, 100, 103, 103, 118, 118, 125, 125, 129, 129, 135, 135, 135, 135, 141, 141, 148, 148, 149, 149, 154, 154, 164, 164, 168, 168, 177, 177, 178, 178, 186, 186, 192, 192, 195, 195, 200, 200, 205, 205, 210, 210, 212, 212, 218, 218, 220, 220, 232, 232, 242, 242, 261, 261, 262, 262, 279, 279, 279, 279, 294, 294, 298, 298, 310, 310, 316, 316, 321, 321, 333, 333, 335, 335, 341, 341, 355, 355, 356, 356, 366, 366, 369, 369, 375, 375, 376, 376, 383, 383, 387, 387, 391, 391, 403, 403, 411, 411, 417, 417, 461, 461, 480, 480, 494, 494, 503, 503]}, "dispersion_cm-1": {"(ζ, 0, 0)": {"ζ = 0": [0, 0, 0, 69, 72, 84, 84, 84, 85, 92, 96, 103, 106, 106, 107, 113, 117, "…", 462, 477, 486, 487, 490, 490], "ζ = 1/4*": [45, 46, 55, 66, 73, 74, 84, 90, 91, 94, 97, 99, 102, 105, 108, "…", 470, 485, 487, 487, 488], "ζ = 1/2": [48, 54, 59, 73, 80, 85, 86, 91, 91, 93, 96, 101, 102, 106, 106, "…", 469, 484, 485, 488, 488]}, "(0, ζ, 0)": {"ζ = 0": [0, 0, 0, 70, 72, 84, 84, 84, 85, 92, 96, 104, 105, 106, 107, 113, 117, "…", 479, 487, 489, 490, 494], "ζ = 1/4*": [21, 21, 37, 59, 61, 81, 83, 90, 91, 91, 99, 102, 103, 104, 110, "…", 480, 487, 489, 492, 495], "ζ = 1/2": [40, 40, 42, 42, 70, 70, 82, 82, 96, 96, 97, 97, 109, 109, 109, 109, 116, 116, 121, 121, 126, 126, 127, 127, 131, 131, 141, 141, 147, 147, "…", 430, 430, 438, 438, 480, 480, 488, 488, 495, 495]}, "(0, 0, ζ)": {"ζ = 0": [0, 0, 0, 69, 72, 84, 84, 84, 85, 92, 99, 103, 106, 106, 107, 113, 117, "…", 486, 487, 489, 490, 507], "ζ = 1/4*": [31, 32, 50, 71, 76, 79, 82, 83, 87, 88, 90, 92, 102, 103, 107, "…", 483, 491, 492, 493, 507], "ζ = 1/2": [60, 60, 62, 62, 74, 74, 81, 81, 84, 84, 95, 95, 100, 100, 103, 103, 118, 118, 125, 125, 129, 129, 135, 135, 135, 135, 141, 141, 148, 148, "…", 417, 417, 461, 461, 479, 479, 494, 494, 503, 503]}}, "density_of_states": {"bin_width_cm-1": 40, "percent_of_modes": [0, 5, 11, 11, 13, 11, 6, 9, 11, 11, 5, 3, 3]}, "mean_frequency_cm-1": 252, "mean_frequency_by_element_cm-1": {"Sr": 143, "Fe": 264, "F": 281}, "debye_temperature_of_the_mean_frequency_K": 483, "widest_gap_cm-1": 0, "zero_point_energy_meV_per_atom": 46.8, "vibrational_free_energy_meV_per_atom": {"50 K": 47, "100 K": 44, "200 K": 32, "298 K": 10, "600 K": -96, "1000 K": -295}, "vibrational_entropy_J_per_K_mol_atoms": {"50 K": 1.8, "100 K": 6.7, "200 K": 17.1, "298 K": 25.2, "600 K": 41.3, "1000 K": 53.8}, "isochoric_heat_capacity_J_per_K_mol_atoms": {"50 K": 4.0, "100 K": 10.8, "200 K": 18.7, "298 K": 21.7, "600 K": 24.1, "1000 K": 24.6}, "isochoric_specific_heat_at_298_K_J_per_g_K": 0.596, "mean_on_site_force_constant_N_per_m": {"Sr": 128, "Fe": 279, "F": 102}, "rms_displacement_along_one_axis_at_298_K_Å": {"Sr": 0.087, "Fe": 0.077, "F": 0.11}, "rms_displacement_along_one_axis_at_0_K_Å": {"Sr": 0.04, "Fe": 0.04, "F": 0.063}, "rms_displacement_by_axis_at_298_K_Å": {"Sr": {"a": 0.091, "b": 0.084, "c": 0.084}, "Fe": {"a": 0.078, "b": 0.076, "c": 0.077}, "F": {"a": 0.115, "b": 0.108, "c": 0.106}}}, "ground_state": {"method": "r²SCAN+U", "program": "dft", "energy_above_hull_meV_per_atom": 10, "magnetic_order": "antiferromagnetic", "kind_of_order_is_decided_in_this_method": false}, "notes_on_the_results": {"notes": ["The zone's boundary is listed only where a wave doubles the cell. The softest mode there has 49% of its kinetic energy on Sr, 36% on F and 15% on Fe.", "The spectrum has no gap wider than 6 cm⁻¹.", "The forces are those of its calculated antiferromagnetic order at 0 K.", "The remaining notes are on the crystal's structure and ground state.", "The magnetic order is undecided, since the lowest states are too close to rank with confidence."]}, "run_times": {"this_property": ["r²SCAN+U single point, 273 runs (spin-polarised): from 29 s (40 atoms, 32 k-points) to 7.1 min (80 atoms, 16 k-points) on 16 vCPUs (Intel Xeon), summing to 7.6 h.", "PBEsol+U single point, 2 runs (40 atoms, spin-polarised): 32 s (24 k-points) and 94 s (84 k-points) on 16 vCPUs (Intel Xeon).", "PBEsol+U relaxation (40 atoms, 24 k-points, spin-polarised, 5 steps): 44 s on 16 vCPUs (Intel Xeon).", "PBEsol+U single point with band energies, 2 runs (40 atoms, 84 k-points, spin-polarised): 1.9 min (bands at 76 k-points) and 2.1 min (bands at 57 k-points) on 16 vCPUs (Intel Xeon).", "PBEsol+U DFPT permittivity and Born charges with their ground state (40 atoms, 24 k-points, further k-points of its own for the field's response, spin-polarised): 2.9 min on 16 vCPUs (Intel Xeon).", "phonopy, phonon spectrum and thermal properties from given force constants (40 atoms): 14 s on 4 vCPUs (AMD EPYC).", "phonopy, phonon density of states from given force constants (40 atoms): 5 s on 4 vCPUs (AMD EPYC).", "phonopy, phonon dispersion from given force constants (40 atoms): 3 s on 4 vCPUs (AMD EPYC).", "Together these used 124 vCPU-hours."]}}